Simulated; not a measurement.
{"formula": "CdF2", "space_group": "Fm-3m", "property": "the elastic constants, and the bulk, shear and Young's moduli, in a hybrid", "method": {"name": "small strains in a hybrid, starting from the crystal as relaxed in HSEsol", "program": "dft", "run_in": "HSEsol", "as_run": ["The DFT code strained the relaxed crystal in HSEsol. Its stresses are corrected for a coarse k-mesh by runs of r²SCAN."], "in_general": "The crystal is strained slightly along each independent direction, in the hybrid that relaxed it and its own magnetic order. Each cell's atoms are relaxed on a coarse k-mesh, and r²SCAN's change of stress on a fine one corrects for that, except in a magnetic or correlated insulator, or where a strain nearly closes r²SCAN's gap. The moduli are Hill's means at 0 K. The DFT code relaxes the crystal and each strained cell's atoms, and gives the stresses. Our own scripts combine them and fit the constants."}, "notes": ["The DFT code strained the relaxed crystal in HSEsol. Its stresses are corrected for a coarse k-mesh by runs of r²SCAN."], "values": {"bulk_modulus_in_GPa": 117, "shear_modulus_in_GPa": 35, "Young's_modulus_in_GPa": 96}, "structure": {"cell": {"a": 5.345}, "sites": [["Cd", "4a", 0, 0, 0], ["F", "8c", 0.25, 0.25, 0.25]], "relaxed_in": "HSEsol", "starting_structure": "a measured one from the Crystallography Open Database"}, "notes_on_the_results": {"notes": ["Elastic constants in GPa (atoms relaxed under strains of about 1%): C₁₁ = 198, C₁₂ = 76.0, C₄₄ = 23.9.", "A polycrystal, by Hill's mean: bulk modulus 117 GPa, shear modulus 35.1 GPa, Young's modulus 95.6 GPa, Poisson's ratio 0.36.", "Held at the hybrid's lattice and not its own, and with its atoms relaxed, r²SCAN gives a bulk modulus of 127 GPa and a shear modulus of 36.9 GPa."]}, "run_times": {"this_calculation": ["r²SCAN relaxation in a fixed cell for the elastic constants, 3 runs (3 atoms, 8×8×8 k-mesh): from 1 s (1 step) to 5 s (3 steps) on 4 vCPUs (AMD EPYC), summing to 11 s.", "HSEsol relaxation in a fixed cell for the elastic constants, 2 runs (3 atoms, 4×4×4 k-mesh, 4 steps): 9 s each on 16 vCPUs (Intel Xeon).", "r²SCAN single point for the elastic constants, 4 runs (3 atoms): from 1 s (4×4×4 k-mesh) to 1 s (8×8×8 k-mesh) on 4 vCPUs (AMD EPYC), summing to 4 s.", "Together these used 5.8 vCPU-minutes."]}}